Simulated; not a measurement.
{"formula": "La5B3O13", "space_group": "P6_3/m", "property": "electric field gradients and quadrupole couplings", "method": {"name": "r²SCAN", "program": "dft", "known_error": "In our tests on 74 crystals, none a known magnet or with a U, 83 quadrupole couplings lay typically 10% from the measured ones, but small ones can be far off, and in four salts with nearly degenerate d orbitals Fe's Mössbauer splittings were mostly 1.6 to 3 times too large."}, "notes": ["The gradients are for atoms at rest. Vzz is the tensor's principal value of largest size. A coupling is the size of eQVzz/h, for the isotope's tabulated quadrupole moment Q (Stone, IAEA, INDC(NDS)-0833, 2021). A site's number counts its element's sites in the structure's order.", "The gradients are those of the magnetic state, whose order, uneven filling of the orbitals or slight distortion can give a site a gradient or an asymmetry that the structure's symmetry forbids. Where it makes a site's atoms differ, the largest is given. An NQR line leaves out the hyperfine field of that order, which would split it.", "The remaining notes are on the crystal's structure and ground state.", "r²SCAN can give a metal moments that are too large, or that the real one lacks, and can choose the wrong order."], "caution": "Some of these results are doubtful; see the notes after them.", "values": {"sites": {"La1": {"Vzz_1e21_V_per_m2": -14.1, "asymmetry": 0.0, "isotope": "139La", "quadrupole_coupling_size_MHz": 70.4, "highest_NQR_line_MHz": 15.1}, "La2": {"Vzz_1e21_V_per_m2": -5.83, "asymmetry": 0.06, "isotope": "139La", "quadrupole_coupling_size_MHz": 29.1, "highest_NQR_line_MHz": 6.23}, "B": {"Vzz_1e21_V_per_m2": 0.04, "asymmetry": 0.04, "Vzz_axis": "at right angles to c", "isotope": "11B", "quadrupole_coupling_size_MHz": 0.041, "highest_NQR_line_MHz": 0.021}, "O1": {"Vzz_1e21_V_per_m2": 1.87, "asymmetry": 0.0, "isotope": "17O", "quadrupole_coupling_size_MHz": 1.16, "highest_NQR_line_MHz": 0.347}, "O2": {"Vzz_1e21_V_per_m2": -3.32, "asymmetry": 0.82, "isotope": "17O", "quadrupole_coupling_size_MHz": 2.06, "highest_NQR_line_MHz": 0.56}, "O3": {"Vzz_1e21_V_per_m2": 3.63, "asymmetry": 0.83, "isotope": "17O", "quadrupole_coupling_size_MHz": 2.25, "highest_NQR_line_MHz": 0.611}, "O4": {"Vzz_1e21_V_per_m2": -2.89, "asymmetry": 0.93, "isotope": "17O", "quadrupole_coupling_size_MHz": 1.79, "highest_NQR_line_MHz": 0.479}}}, "structure": {"cell": {"a": 9.291, "c": 7.167}, "sites": [["La", "4f", "1/3", "2/3", 0.0036], ["La", "6h", 0.2563, 0.0229, 0.25], ["B", "6h", 0.0347, 0.6295, 0.25], ["O", "2a", 0, 0, 0.25], ["O", "6h", 0.1248, 0.5366, 0.25], ["O", "6h", 0.484, 0.3378, 0.25], ["O", "12i", 0.0852, 0.7369, 0.0819]], "relaxed_in": "r²SCAN", "starting_structure": "a calculated one from the Materials Project"}, "ground_state": {"method": "r²SCAN", "program": "dft", "energy_above_hull_meV_per_atom": 108, "magnetic_order": "ferromagnetic", "kind_of_order_is_decided_in_this_method": false}, "notes_on_the_results": {"notes": ["Among the atoms of B, Vzz lies along 3 different directions.", "By Löwdin's projections, B's p orbital along the axis of Vzz holds 0.61 electrons, and the two across it 0.61 each on average. These counts move charge from anions to cations, so they compare only between sites with like neighbours, and to about 0.03 electron. In our tests an imbalance of under 0.2 electron followed the gradient poorly.", "At La1, La2, O1, O2, O3 and O4, a coarser mesh of k-points may change the gradient by up to a quarter, or by 0.04 × 10²¹ V/m² where it is small.", "Where the asymmetry is near 1, Vzz's sign and axis say little.", "The remaining notes are on the crystal's structure and ground state.", "The ground state's Fermi level lies about 0.3 eV below a gap of about 5.1 eV, with 4 holes between them for every 42 atoms. The crystal's carriers and moments are those of holes in its anions' p bands. A functional without exact exchange spreads such holes too far, and so can a hybrid on the same symmetric structure. A real crystal would probably trap them, on single anions or in bonds between two, and not be a magnetic metal."]}, "run_times": {"this_property": ["r²SCAN single point with electric field gradients, 2 runs (42 atoms, spin-polarised): 53 s (150 k-points) and 74 s (252 k-points) on 16 vCPUs (Intel Xeon).", "r²SCAN single point (42 atoms, 189 k-points, spin-polarised): 58 s on 16 vCPUs (AMD EPYC).", "Together these used 49 vCPU-minutes."]}}